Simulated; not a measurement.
{"formula": "SrMnIrAs2", "space_group": "I-4m2", "property": "altermagnetism and spin splitting", "method": {"name": "r²SCAN", "program": "dft", "known_error": "Its classing of a given order agreed with a second analysis for all 137 antiferromagnets in our tests, so it is as sure as the calculated order and structure."}, "notes": ["In the calculated order, spins are opposed in half of the Mn–Mn pairs at 4.01 Å and in all at 5.67 Å. The real crystal's pattern can be another.", "The values leave out spin–orbit coupling.", "The remaining notes are on the crystal's structure and ground state.", "r²SCAN can give a metal moments that are too large, or that the real one lacks, and can choose the wrong order."], "caution": "The crystal's structure or ground state is in some doubt; see the notes after the results.", "structure": {"cell": {"a": 4.012, "c": 12.526}, "sites": [["Sr", "2a", 0, 0, 0], ["Mn", "2c", 0, 0.5, 0.25], ["Ir", "2d", 0, 0.5, 0.75], ["As", "4e", 0, 0, 0.368]], "relaxed_in": "r²SCAN", "starting_structure": "a calculated one from the Open Quantum Materials Database"}, "values": {"is_altermagnet": false, "largest_spin_moment_within_a_sphere_μB": 3.55}, "ground_state": {"method": "r²SCAN", "program": "dft", "energy_above_hull_meV_per_atom": 98, "magnetic_order": "antiferromagnetic"}, "notes_on_the_results": {"notes": ["It isn't an altermagnet, since a translation takes one spin's atoms to the other's, which makes the two spins' bands the same at every k-point. None of the orders that were searched is one.", "The remaining notes are on the crystal's structure and ground state.", "In its magnetic order, a distortion shifts atoms by up to 0.02 Å, which is averaged out in the structure that is given."]}}